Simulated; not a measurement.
{"formula": "TlThSe2Cl", "space_group": "P2_1/m", "property": "spin–orbit splittings at the band edges", "method": {"name": "r²SCAN with spin–orbit coupling", "program": "dft", "known_error": "In our tests on 11 semiconductors with no atom heavier than tellurium, r²SCAN's split-off energies were typically 5% under the measured ones (in Carrier and Wei, arXiv:cond-mat/0403409), while its gaps are usually too narrow, and its spin splittings have had only one test against measurement (Sakano et al., arXiv:1205.3005)."}, "notes": ["The bands, and so the gap, were made self-consistent with spin–orbit coupling, with no atom moved.", "The crystal has an inversion, which with time reversal keeps every level twofold, so no band's spins are split.", "Coordinates of k are in the reciprocal axes of the conventional cell.", "The remaining notes are on the crystal's structure and ground state.", "Without spin–orbit coupling, the gap in r²SCAN+rVV10 of a halide of Tl or Pb is typically about 10% too narrow."], "values": {"r²SCAN_gap_without_the_coupling_eV": 2.42, "r²SCAN_gap_with_the_coupling_eV": 2.39, "valence_top_at": "zone-boundary point k = (0.5, 0, −0.5)", "conduction_bottom_at": "Γ", "valence_spin_splitting_meV": 0, "valence_spin_splitting_coefficient_α_eV_Å": 0, "conduction_spin_splitting_meV": 0, "conduction_spin_splitting_coefficient_α_eV_Å": 0}, "structure": {"cell": {"a": 8.897, "b": 4.271, "c": 9.039, "beta": 105.77}, "sites": [["Tl", "2e", 0.1905, 0.25, 0.2411], ["Th", "2e", 0.6881, 0.25, 0.1711], ["Se", "2e", 0.1107, 0.25, 0.8663], ["Se", "2e", 0.5433, 0.25, 0.8333], ["Cl", "2e", 0.7776, 0.25, 0.4751]], "relaxed_in": "r²SCAN+rVV10", "starting_structure": "a calculated one from the Alexandria database"}, "ground_state": {"method": "r²SCAN+rVV10", "program": "dft", "energy_above_hull_meV_per_atom": 59, "magnetic_order": "none"}, "notes_on_the_results": {"notes": ["Without the coupling, neither edge is a threefold level that lies clear of the other bands, so no split-off energy is given."]}, "run_times": {"this_property": ["r²SCAN single point, 2 runs (10 atoms): 10 s (32 k-points) and 25 s (120 k-points) on 4 vCPUs (Intel Xeon).", "r²SCAN single point with band energies (10 atoms, 32 k-points, bands at 84 k-points): 23 s on 16 vCPUs (Intel Xeon).", "r²SCAN single point with band energies (10 atoms, 32 k-points, bands at 35 k-points): 20 s on 4 vCPUs (Intel Xeon).", "r²SCAN+SOC single point with band energies (10 atoms, 32 k-points, with a search for the band edges over many further k-points): 28 s on 16 vCPUs (Intel Xeon).", "Together these used 17 vCPU-minutes."]}}